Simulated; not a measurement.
{"formula": "Lu3Al5O12", "space_group": "Ia-3d", "property": "point defect", "of": {"defect": "Al on Lu's site"}, "method": {"name": "r²SCAN supercell at one k-point, searched from several starting structures in PBEsol, corrected for its size, and set against HSE06's band edges", "program": "VASP 6.6.1, with our DFT code for the band edges and the permittivity, and pydefect 0.10.1 for the correction", "known_error": "This sort of defect wasn't checked systematically, but donors' levels deeper than 0.1 eV were 0.4 eV from measured ones on average, and anion vacancies' 0.6 eV; formation energies were 0.5 eV off for Schottky and Frenkel pairs, nearly all in halides, and a like calculation of neutral oxygen vacancies was 0.8 eV off."}, "notes": ["An electron that might trap itself beside it wasn't sought. Only the nearest neighbours are listed, so longer bonds may be left out.", "The remaining notes are on the crystal's structure and ground state.", "The gap in r²SCAN is typically 20 to 30% too narrow, by our tests."], "caution": "Some of these results are doubtful; see the notes after them.", "values": {"stable_charges": null, "transition_levels": null, "formation_energy_with_fermi_level_at_valence_band_top_eV": null, "formation_energy_with_fermi_level_in_mid_gap_eV": null}, "structure": {"cell": {"a": 11.898}, "sites": [["Lu", "24c", 0.125, 0, 0.25], ["Al", "16a", 0, 0, 0], ["Al", "24d", 0.375, 0, 0.25], ["O", "96h", 0.0298, 0.0522, 0.6495]], "relaxed_in": "r²SCAN", "starting_structure": "a calculated one from the Materials Project"}, "ground_state": {"method": "r²SCAN", "program": "our DFT code", "energy_above_hull_meV_per_atom": 0, "magnetic_order": "none"}, "notes_on_the_results": {"notes": ["Charges from +4 to −2 were calculated, in a supercell of 80 atoms whose images lie 10.3 Å apart. There, at one mean-value k-point, away from Γ, VASP relaxed 25 defect structures with PBEsol, and then, with r²SCAN, the best at each charge that the defect held. A relaxation stops, often at its first step in the second functional, once it is predicted to gain under 4 meV more in the first or 8 meV in the second, and that gain is counted. One that runs out of steps may have up to 50 meV left. The size correction (after Kumagai and Oba) uses a static permittivity of 11.7.", "The band edges are HSE06's, by our DFT code, 6.6 eV apart. Aligned by the mean electrostatic potential, HSE06's valence-band top lies 1.00 eV below r²SCAN's, and its conduction-band bottom 0.35 eV above r²SCAN's, whose gap is 5.29 eV with the supercell's settings. Unless it is said below, a deep level stays put while those edges move, so its depth changes by that edge's shift.", "The defect's levels aren't settled, since r²SCAN puts Lu's 4f levels so high that they make much of the valence-band top, and would take a hole that belongs elsewhere.", "What follows is what came out all the same, and none of it is settled. As the Fermi level rises through the gap, the defect's charge goes from +1 to 0, then −1. (+1/0) lies 1.33 eV above the valence-band top and 5.31 eV below the conduction-band bottom: its hole traps itself on a single O (one with 3 Al and 1 Lu neighbours). That comes from the closed shell's own orbital, counted from the band edge, which avoids the self-interaction that spreads such a carrier. This level moves with that edge, so HSE06's shift is no part of its depth. This study doesn't try the perfect crystal, which may trap a hole as deeply by itself. (0/−1) lies 6.61 eV above the valence-band top and 0.02 eV below the conduction-band bottom.", "At a charge of 0, it has 6 O at 1.94 to 2.30 Å, where Lu had 8 O at 2.28 to 2.40 Å (of which 2 O are now 3.07 Å away), and lies 0.6 Å off the site. At a charge of −1, with one unpaired electron and 51% of the atoms' spin on one Al, it has 4 O at 1.94 to 2.12 Å, where Lu had 8 O at 2.28 to 2.40 Å (of which 4 O are now 2.52 to 3.03 Å away), and lies 0.6 Å off the site. At a charge of +1 the defect has the trapped hole. 74% of its orbital is on one O, with 7% on another O nearby. The first O's 3 bonds to Al, of 1.77 to 2.30 Å, lengthen by between 0.01 and 0.69 Å, and its bond to Lu, of 2.34 Å, lengthens by 0.06 Å. The O moves 0.47 Å relative to those neighbours.", "At a charge of +2 it can rearrange, but the best such structure that was found misses being stable by 0.29 eV where it comes nearest: it has 5 O at 1.84 to 1.95 Å, where Lu had 8 O at 2.28 to 2.40 Å (of which 3 O are now 2.77 to 3.23 Å away), and lies 0.8 Å off the site, and one O atom has moved 1.4 Å towards the defect's site, and two O have formed a bond of 1.57 Å.", "Formation energy, not settled: 2.14 eV with the Fermi level in mid-gap (0.82 eV at the valence-band top and 2.12 eV at the conduction-band bottom), under the conditions of growth that favour the defect most, with chemical potentials, counted from the elements at 0 K, of −0.04 eV for Al and −1.69 eV for Lu, in equilibrium with solid Al₂O₃ from the Materials Project. Under the conditions that favour it least, it costs 0.43 eV more.", "At a charge of +1 the defect can capture an electron from the conduction-band bottom, which frees 5.31 eV. Its luminescence isn't settled, since its levels aren't, so these numbers are only for information. The atoms then move, by 3.4 amu^½ Å in mass-weighted distance, and give 1.30 eV to phonons, so the emission peaks at 4.01 eV. Of that relaxation, 0.41 eV is the correction for the cell's size, mostly for the ions' polarisation beyond it. The motion and its forces are only those within the cell. By the forces that set off that motion, the phonons' mean energy is 68 meV, and so the Huang–Rhys factor is 19. That makes the band 0.70 eV wide at half its height in the cold, and 0.75 eV at 300 K. The two states' parabolas cross 3.1 eV up, which is the classical barrier to capture without light. Any error in HSE06's gap passes into these energies.", "(0/−1) lies inside r²SCAN's own conduction band, and is in the gap only if it really stays put while that edge moves to HSE06's."]}, "run_times": {"this_property": ["Our DFT code, r²SCAN single point (80 atoms, 3×3×3 k-mesh): 28 s on 4 vCPUs (Intel Xeon 6975P-C).", "Our DFT code, HSE06 single point (80 atoms, 2×2×2 k-mesh): 4.0 min on 16 vCPUs (Intel Xeon).", "Our DFT code, r²SCAN single point with band energies (80 atoms, 3×3×3 k-mesh, bands at 4 k-points): 29 s on 4 vCPUs (AMD EPYC).", "Our DFT code, r²SCAN DFPT Γ-point phonons, permittivity and Born charges with their ground state (80 atoms, 3×3×3 k-mesh, further k-points of its own for the field's response): 3.8 min on 16 vCPUs (AMD EPYC).", "pydefect, finite-size charge corrections, 33 runs: 2 to 4 s each on 4 vCPUs, summing to 88 s.", "Its runs, timed or not, include those on the perfect crystal, and any on an element, but not those behind its hull of competing phases."]}}